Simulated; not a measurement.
{"subject": "Diffusion of one H adatom on bare monoclinic HfO₂(-111)", "series": ["Adatoms on bare monoclinic HfO₂(-111), in which the adatom changes", "H adatoms on bare faces of compounds and semiconductors, in which the substrate changes"], "substrate": "The cell has Hf₃₆O₇₂ and one adatom, in 11.87 × 12.09 Å at 114°, and is 24.3 Å high. The slab was cut from the bulk crystal, with 3 trilayers, of which the lowest is held. Its back is bare. Its lattice constants are r²SCAN+rVV10's. The clean slab was relaxed in each semilocal method, also from one random shake, which found nothing lower by over 0.02 eV.", "method": {"r²SCAN+rVV10": "Plane-wave PAW in the DFT code, with a cutoff of 570 eV (the middle of a smooth one), 2 × 2 k-points centred on Γ, Gaussian smearing of 0.01 eV extrapolated to zero, and a dipole correction. Spin is collinear, with a free moment. Each site and saddle is converged to 0.03 eV/Å on DFT's own forces, and each saddle's DFT curvature along its path is negative or nearly zero, unless a doubt says otherwise. Forces had an SCF tolerance of 1e-6 eV an atom, which is looser than the default. Each energy had the default, and the program's search for lower electronic states.", "rev-vdW-DF2": "Converged in the same way in the same cell, with a cutoff of 510 eV. Its points began at r²SCAN+rVV10's, and it had no search of its own for other sites or paths.", "PBEsol": "Converged in the same way in the same cell, with a cutoff of 510 eV. Its points began at r²SCAN+rVV10's, and it had no search of its own for other sites or paths.", "HSE06+D3(BJ)": "Single points on r²SCAN+rVV10's structures, at 510 eV, with the search for lower electronic states. D3 has its published weights, under which its coefficients can jump along a path, so the barriers are HSE06's without it. Only each route's highest saddle was repeated.", "search": "The learned potential PET-MAD-S v1.6.0, corrected to this case's 636 r²SCAN+rVV10 points, proposed the structures. From 31 unlike places it found 29 sites and traced 84 paths between sites. Exchange with the surface's atoms isn't covered. Every energy here is DFT's, but which sites a saddle joins, and the stability of each point in other directions, rest on that corrected potential. Routes that stop at a minimum beneath the surface weren't sought.", "left_out": "The energies have no zero-point or thermal part, and no spin–orbit coupling. The cell is neutral, and the surface has no defects but those named."}, "known_errors": ["Against 87 measured barriers on flat faces, mostly of metals, r²SCAN+rVV10's median error is 26% (0.08 eV), more often too high than too low, which misses our mark of 20%. Between cases that share an adatom or a substrate and differ by over 0.1 eV, it has the right order in 169 of 186 pairs, with a mean error of 47% of the mean difference. The measurements have errors too, and those of different laboratories sometimes differ severalfold. Only 9 of them aren't on metals (Ge(001), Si(001), TiO2(110), graphene), and there the median error is 31% (0.09 eV), or 26% in PBEsol.", "Against 26 measured adsorption energies of metal atoms, nearly all on metals, r²SCAN+rVV10's median error is 26% (0.53 eV; always guessing the measured median gives 15%), and it binds too strongly in 21. That misses our mark of 10%.", "A harder search from other starts, begun on another potential, was made for 19 random cases of this sort (4 slower ones, on the less symmetric faces above all, had not ended, and may do worse). It changed 1 of 18 barriers by over 0.03 eV (+0.12 eV), and 3 more had a value in only one of the searches. Rearranged structures are only met by chance, and it met one over 0.1 eV below the usual search's lowest in 4 of those cases. In one its lowest site was 0.1 eV (3%) lower.", "Thicker or wider slabs of this sort weren't tried with an adatom."], "meanings": "An adsorption energy is from the clean slab and the free atom, and is negative where the atom binds. A barrier for hopping is the highest saddle on the lowest route that was found from the adatom's lowest site to a copy of it, less that site's energy. A structure counts as rearranged, and not as a site, if an atom of the slab has left its place, or if the adatom lies over 2 Å below where it would touch the slab from above (by covalent radii).", "doubts": ["Some of these results are doubtful; see the notes after them."], "energies_eV": {"adsorption energy": {"r²SCAN+rVV10": -1.272, "rev-vdW-DF2": -1.314, "PBEsol": -1.317, "HSE06+D3(BJ)": -1.216}}, "not_found": ["r²SCAN+rVV10 has no barrier for hopping in the easiest direction, as its search ended with no route whose site and highest saddle it had both matched to converged ones."], "agreement_between_methods": ["The adsorption energy spans 0.101 eV among these 4 methods, or 8% of their mean size.", "They agree on the sign of each energy that more than one of them gives."], "sites_and_saddles_in_r²SCAN+rVV10": {"lowest site": {"nearest_neighbours_A": "1 O at 0.96", "height_over_the_clean_slab's_outermost_atom_A": 0.74, "most_displaced_atom_of_the_slab": "O, by 0.37 Å", "adatom's_Bader_charge_e": 0.58, "adatom's_Hirshfeld_moment_muB": 0.0, "cell's_moment_muB": 1.0, "highest_filled_and_lowest_empty_level_at_the_sampled_k_points_from_the_vacuum_eV": {"r²SCAN+rVV10": [-3.14, -2.18], "HSE06+D3(BJ)": [-3.23, -1.8]}, "atoms_around_the_adatom_A": "H 0.00 0.00 0.00; O 0.20 0.70 -0.63; O 0.11 -1.79 -1.78; Hf 1.32 -0.19 -2.30; Hf -1.49 1.59 -1.66; O -2.39 -0.39 -1.36; O -0.42 0.76 -3.18; O 3.09 -0.24 -1.22; Hf -1.94 -2.37 -1.91; O -0.07 3.20 -1.68; O 2.25 1.76 -2.69"}}, "clean_surface": {"band_edges_on_a_Γ_centred_2x2_mesh_from_the_vacuum_eV": {"r²SCAN+rVV10": [-6.84, -2.36], "HSE06+D3(BJ)": [-7.53, -1.91]}, "the_same_at_the_k_points_of_the_adatom's_runs,_which_can_miss_the_edges": {"r²SCAN+rVV10": [-6.84, -2.36], "HSE06+D3(BJ)": [-7.53, -1.91]}}, "free_atom": {"moment_muB": {"r²SCAN+rVV10": 1.0, "rev-vdW-DF2": 1.0, "PBEsol": 1.0, "HSE06+D3(BJ)": 1.0}}, "notes_on_the_results": {"doubts": ["The search in r²SCAN+rVV10 stopped at its limit of paths or time, with rival routes untraced, so a barrier may be too high.", "At the lowest site an atom far from the adatom has moved by 0.4 Å, so its energy probably depends on the cell's size."]}, "run_times": ["r²SCAN+rVV10 relaxation of a clean slab (108 atoms): 314 s on 16 vCPUs (AMD EPYC).", "search for sites and paths on the learned potential PET-MAD-S v1.6.0 (109 atoms): 911 s on 16 vCPUs (AMD EPYC).", "r²SCAN+rVV10 single points that steer the search in the DFT code, 28 runs (109 atoms): 156 to 1,844 s each on 16 vCPUs (AMD EPYC, AMD EPYC 9R45, Intel Xeon, Intel Xeon 6975P-C, Intel Xeon Platinum 8488C).", "search for sites and paths on the learned potential PET-MAD-S v1.6.0, corrected to the DFT points so far, 11 runs (109 atoms): 1,602 to 18,986 s each on 16 vCPUs (AMD EPYC, Intel Xeon).", "r²SCAN+rVV10 points that settle a minimum, and its search for lower states, in the DFT code, 7 runs (109 atoms): 1,445 to 8,991 s each on 16 vCPUs (AMD EPYC, AMD EPYC 9755, Intel Xeon).", "r²SCAN+rVV10 points that settle a saddle, and its search for lower states, in the DFT code, 10 runs (109 atoms): 586 to 7,931 s each on 16 vCPUs (AMD EPYC, Intel Xeon, Intel Xeon 6975P-C).", "r²SCAN+rVV10 single points that steer the search in the DFT code, 36 runs (109 atoms): 11 to 26 s each on one H100.", "r²SCAN+rVV10 points that settle a minimum, and its search for lower states, in the DFT code, 13 runs (109 atoms): 96 to 216 s each on one H100.", "r²SCAN+rVV10 points that settle a saddle, and its search for lower states, in the DFT code, 23 runs (109 atoms): 64 to 296 s each on one H100.", "r²SCAN+rVV10 single point of a clean slab, with the search for lower states, in the DFT code (108 atoms): 227 s on 16 vCPUs (AMD EPYC).", "r²SCAN+rVV10 states of a free atom in the DFT code (1 atoms): 39 s on 8 vCPUs (AMD EPYC).", "r²SCAN+rVV10 single point of a clean slab, for its band edges, in the DFT code (108 atoms): 9 s on one H200.", "rev-vdW-DF2 relaxation of a clean slab, 2 runs (108 atoms): 100 to 185 s each on 16 vCPUs (AMD EPYC, Intel Xeon 6975P-C).", "rev-vdW-DF2 single point of a clean slab, with the search for lower states, in the DFT code (108 atoms): 292 s on 16 vCPUs (Intel Xeon).", "rev-vdW-DF2 states of a free atom in the DFT code (1 atoms): 23 s on 8 vCPUs (AMD EPYC).", "rev-vdW-DF2 points that settle a minimum, and its search for lower states, in the DFT code (109 atoms): 48 s on one H100.", "PBEsol relaxation of a clean slab, 2 runs (108 atoms): 100 to 491 s each on 16 vCPUs (Intel Xeon, Intel Xeon 6975P-C).", "PBEsol single point of a clean slab, with the search for lower states, in the DFT code (108 atoms): 836 s on 16 vCPUs (Intel Xeon).", "PBEsol states of a free atom in the DFT code (1 atoms): 8 s on 8 vCPUs (AMD EPYC).", "PBEsol points that settle a minimum, and its search for lower states, in the DFT code (109 atoms): 48 s on one H100.", "HSE06+D3(BJ) single point of a clean slab, with the search for lower states, in the DFT code (108 atoms): 1,748 s on 32 vCPUs (AMD EPYC).", "HSE06+D3(BJ) states of a free atom in the DFT code (1 atoms): 17 s on 8 vCPUs (AMD EPYC).", "HSE06+D3(BJ) single point of a clean slab, for its band edges, in the DFT code (108 atoms): 179 s on 32 vCPUs (AMD EPYC).", "HSE06+D3(BJ) single points, with the search for lower states, in the DFT code (109 atoms): 86 s on one H100."]}